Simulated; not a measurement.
{"formula": "NpSn2F8", "space_group": "C2/m", "property": "Mössbauer parameters", "of": {"nucleus": "119Sn"}, "method": {"name": "r²SCAN+rVV10", "program": "dft", "known_error": "In our tests its isomer shifts missed 27 measured ones by 0.12 mm/s on average, and its splittings were typically a quarter off, and too large for tin(II)."}, "notes": ["The parameters are for atoms at rest. Velocities are for the γ ray of 23.87 keV. The splitting has the sign of eQVzz, for the excited level's tabulated quadrupole moment Q of −132 mb (Stone, IAEA, INDC(NDS)-0833, 2021).", "The hyperfine field rests on the calculated magnetic order, leaves out its orbital and dipolar parts, and isn't given as a value. At Sb in Pd₂MnSb it was 15% too large (Phys. Rev. C 13, OSTI 7362589).", "The isomer shift is against CaSnO₃ or SnO₂, from the density at the nucleus by a straight line that is fitted to the measured shifts of 27 sites. How well it ranks similar crystals hasn't been tested.", "Spin–orbit coupling is left out, which can move the gradients at and beside Np and Sn. In our tests it moved some heavy elements' by next to nothing, and Bi's in Bi₂Se₃ by over half.", "The gradients are those of the magnetic state, whose order, uneven filling of the orbitals or slight distortion can give a site a gradient or an asymmetry that the structure's symmetry forbids.", "The remaining notes are on the crystal's structure and ground state.", "A partly filled 5f shell has several states in r²SCAN, and a calculation can end in one that is up to 0.1 eV per atom above the lowest, with another gap and another ranking of the magnetic orders.", "The ground state's moments on neptunium are the spins alone, without the orbital moments that spin–orbit coupling brings. The real moments on neptunium, and their order, may be quite different, or they may vanish.", "r²SCAN puts the filled 5f levels of neptunium too high and the empty ones too low, so the real gap may be much wider than r²SCAN's, as it was by 1.5 to 2 eV in our tests of three dioxides.", "With spin–orbit coupling a gap in r²SCAN+rVV10 is usually too narrow, so it needn't be nearer the real one than the gap without.", "r²SCAN+rVV10 can choose the wrong magnetic order, or give one to a crystal that really has none."], "caution": "The crystal's structure or ground state is in some doubt; see the notes after the results.", "values": {"sites": {"Sn": {"isomer_shift_mm_per_s": 4.3, "quadrupole_splitting_mm_per_s": 1.49, "Vzz_1e21_V_per_m2": -17.6, "asymmetry": 0.38, "Vzz_axis": "towards a neighbouring F", "contact_hyperfine_field_T": null}}}, "structure": {"cell": {"a": 14.793, "b": 4.006, "c": 5.718, "beta": 112.56}, "sites": [["Np", "2a", 0, 0, 0], ["Sn", "4i", 0.3216, 0, 0.3484], ["F", "4i", 0.0992, 0, 0.4193], ["F", "4i", 0.1405, 0, 0.9688], ["F", "4i", 0.2863, 0, 0.676], ["F", "4i", 0.5048, 0, 0.7909]], "relaxed_in": "r²SCAN+rVV10", "starting_structure": "a calculated one from the Alexandria database"}, "ground_state": {"method": "r²SCAN+rVV10", "program": "dft", "energy_above_hull_meV_per_atom": 51, "magnetic_order": "ferromagnetic", "kind_of_order_is_decided_in_this_method": false}, "notes_on_the_results": {"notes": ["At Sn the calculation gives a contact hyperfine field of −4.1 T, counted as positive along the crystal's net spin moment.", "By Löwdin's projections, Sn's valence shell holds 1.86 s and 0.96 p electrons, of which the p orbital along the axis of Vzz holds 0.39 electrons, and the two across it 0.28 each on average. These counts move charge from anions to cations, so they compare only between sites with like neighbours, and to about 0.03 electron. In our tests an imbalance of under 0.2 electron followed the gradient poorly. In a few test crystals an s electron was worth about +3.6 mm/s of shift, and a p electron −0.4.", "The remaining notes are on the crystal's structure and ground state.", "The magnetic order is undecided, since the lowest states are too close to rank with confidence.", "The gap depends on the order: in r²SCAN+rVV10 and on the same k-points, another state, with opposed spins and no net moment, has a gap that is 0.08 eV wider."]}, "run_times": {"this_property": ["r²SCAN+rVV10 single point with electric field gradients (11 atoms, 360 k-points, spin-polarised): 27 s on 16 vCPUs (AMD EPYC).", "r²SCAN+rVV10 single point (11 atoms, 360 k-points, spin-polarised): 23 s on 16 vCPUs (AMD EPYC).", "Together these used 13 vCPU-minutes."]}}